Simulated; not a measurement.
{"formula": "Ba2MgGa3", "space_group": "Imm2", "property": "relaxed structure and formation energy", "method": {"name": "r²SCAN", "program": "dft", "known_error": "On alloys and other crystals with few anions or none in our tests, it missed measured formation enthalpies by 0.05 eV per atom and volumes by 1.5% on average. Its competing phases and elements may have used any of our builds. Put on one zero, their energies agreed within 0.13 meV per atom in nine of ten, but about one magnetic run in fifty ended in another state."}, "notes": ["A learned potential took the relaxation's first steps, and DFT finished it. No distortion of lower symmetry was looked for, except any that an order of spins or orbitals brings, so the crystal may be unstable against one.", "The hull is built from a list of measured and predicted phases of these elements, in the same method. Most of those were relaxed by a learned potential and then loosely by DFT, which in a few left the potential's cell as it was.", "The states at the Fermi level are averaged over about 0.1 eV.", "A label such as Ba1 counts that element's sites, in the structure's order.", "The formation energy is relative to bcc Ba, hcp Mg and α-Ga.", "Our list of phases has no other structure of this formula, so none was compared."], "caution": "Some of these results are doubtful; see the notes after them.", "structure": {"cell": {"a": 4.393, "b": 5.043, "c": 16.4}, "sites": [["Ba", "2a", 0, 0, 0], ["Ba", "2b", 0, 0.5, 0.2691], ["Mg", "2a", 0, 0, 0.5944], ["Ga", "2a", 0, 0, 0.4204], ["Ga", "2b", 0, 0.5, 0.6801], ["Ga", "2b", 0, 0.5, 0.8407]], "relaxed_in": "r²SCAN", "before_relaxation": {"source": "a calculated one from the Alexandria database", "space_group": "Imm2", "cell": {"a": 4.439, "b": 5.075, "c": 16.444}, "sites": [["Ba", "2a", 0, 0, 0], ["Ba", "2b", 0, 0.5, 0.2682], ["Mg", "2a", 0, 0, 0.5938], ["Ga", "2a", 0, 0, 0.4201], ["Ga", "2b", 0, 0.5, 0.6796], ["Ga", "2b", 0, 0.5, 0.8412]]}}, "values": {"formation_energy_eV_per_atom": -0.412, "energy_above_hull_meV_per_atom": 62, "cohesive_energy_eV_per_atom": 2.8, "band_gap_eV": 0.0, "states_at_fermi_level_per_eV_per_atom": 0.38, "unenhanced_sommerfeld_coefficient_mJ_per_K2_per_mol_of_atoms": 0.88, "density_g_per_cm3": 4.64, "volume_Å3_per_atom": 30.28, "magnetic_order": "ferrimagnetic", "kind_of_order_is_decided_in_this_method": false, "net_moment_μB_per_formula_unit": 0.03, "dimensions_of_bonding": 3, "is_polar": true, "nearest_neighbours_Å": {"Ga–Ga": 2.56, "Mg–Ga": 2.85, "Ba–Ga": 3.54}, "neighbours": {"Ba1": "8 Ga (4 at 3.59, 2 at 3.63 and 2 at 3.68 Å), 4 Mg at 3.68 Å and 4 Ba (2 at 4.38 and 2 at 4.39 Å)", "Ba2": "10 Ga (6 at 3.54 and 4 at 3.65 Å), 2 Mg at 3.61 Å and 4 Ba (2 at 4.38 and 2 at 4.39 Å)", "Mg": "3 Ga (1 at 2.85 and 2 at 2.89 Å) and 6 Ba (2 at 3.61 and 4 at 3.68 Å)", "Ga1": "2 Ga at 2.56 Å (119° apart), 1 Mg at 2.85 Å and 6 Ba (2 at 3.54 and 4 at 3.59 Å)", "Ga2": "1 Ga at 2.63 Å, 2 Mg at 2.89 Å and 6 Ba (4 at 3.65 and 2 at 3.68 Å)", "Ga3": "3 Ga (2 at 2.56 and 1 at 2.63 Å) and 6 Ba (4 at 3.54 and 2 at 3.63 Å)"}, "lowest_mixture_of_other_formulas": [{"formula": "BaGa2", "space_group": "P6/mmm", "share_of_atoms": 0.5, "formation_energy_eV_per_atom": -0.577, "structure_is_from": "the Materials Project"}, {"formula": "BaMgGa", "space_group": "P4/nmm", "share_of_atoms": 0.5, "formation_energy_eV_per_atom": -0.372, "structure_is_from": "OQMD"}], "energy_above_that_mixture_meV_per_atom": 62}, "notes_on_the_results": {"notes": ["A rougher run with slight opposed spins ended close enough in energy to parallel spins that those may not be the lowest, so the kind of order isn't decided.", "DFT often gives a metal weak moments that the real one lacks, so this one's may not be real."]}, "run_times": {"relaxation_and_ground_state": ["The learned potential PET-MAD, first guess at the structure, which DFT may not use (6 atoms): 19 s on 4 vCPUs (AMD EPYC).", "r²SCAN single point, 9 runs (6 atoms): from 24 s (240 k-points, light settings) to 2.1 min (480 k-points, spin-polarised) on 4 vCPUs (Intel Xeon), summing to 8.6 min.", "r²SCAN single point, 4 runs (12 atoms, spin-polarised, light settings): from 13 s to 22 s (both of those: 120 k-points) on 16 vCPUs (AMD EPYC), summing to 71 s.", "r²SCAN relaxation, 2 runs (6 atoms, 240 k-points): 13 s (4 steps) and 27 s (spin-polarised, 6 steps) on 16 vCPUs (Intel Xeon).", "r²SCAN single point with band energies (6 atoms, 480 k-points, bands at 220 k-points, spin-polarised): 23 s on 16 vCPUs (AMD EPYC).", "Together these used 71 vCPU-minutes."]}}